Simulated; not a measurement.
{"formula": "Zn2GaCr3Te8", "space_group": "R-3m", "property": "electric field gradients and quadrupole couplings", "method": {"name": "r²SCAN+rVV10", "program": "dft", "known_error": "In our tests on 74 crystals, none a known magnet or with a U, 83 quadrupole couplings lay typically 10% from the measured ones, but small ones can be far off, and in four salts with nearly degenerate d orbitals Fe's Mössbauer splittings were mostly 1.6 to 3 times too large."}, "notes": ["The gradients are for atoms at rest. Vzz is the tensor's principal value of largest size. A coupling is the size of eQVzz/h, for the isotope's tabulated quadrupole moment Q (Stone, IAEA, INDC(NDS)-0833, 2021). A site's number counts its element's sites in the structure's order.", "Spin–orbit coupling is left out, which can move the gradients at and beside Te. In our tests it moved some heavy elements' by next to nothing, and Bi's in Bi₂Se₃ by over half.", "The gradients are those of the magnetic state, whose order, uneven filling of the orbitals or slight distortion can give a site a gradient or an asymmetry that the structure's symmetry forbids. Where it makes a site's atoms differ, the largest is given. An NQR line leaves out the hyperfine field of that order, which would split it.", "The remaining notes are on the crystal's structure and ground state.", "The ground state's band edges weren't searched for again with spin–orbit coupling, so its gap with that may be too wide. The ground state's two gaps alone don't show whether spin–orbit coupling has inverted the bands.", "r²SCAN+rVV10 can give a metal moments that are too large, or that the real one lacks, and can choose the wrong order."], "caution": "Some of these results are doubtful; see the notes after them.", "values": {"sites": {"Zn": {"Vzz_1e21_V_per_m2": 0.36, "asymmetry": 0.0, "isotope": "67Zn", "quadrupole_coupling_size_MHz": 1.05, "highest_NQR_line_MHz": 0.315}, "Ga": {"Vzz_1e21_V_per_m2": -0.46, "asymmetry": 0.0, "Vzz_axis": "along c", "isotope": "69Ga", "quadrupole_coupling_size_MHz": 1.89, "highest_NQR_line_MHz": 0.943}, "Cr": {"Vzz_1e21_V_per_m2": 1.08, "asymmetry": 0.95, "isotope": "53Cr", "quadrupole_coupling_size_MHz": 3.9, "highest_NQR_line_MHz": 2.23}, "Te1": {"Vzz_1e21_V_per_m2": 11.4, "asymmetry": 0.0}, "Te2": {"Vzz_1e21_V_per_m2": -8.72, "asymmetry": 0.71}}}, "structure": {"cell": {"a": 8.078, "c": 19.641}, "sites": [["Zn", "6c", 0, 0, 0.377], ["Ga", "3a", 0, 0, 0], ["Cr", "9d", 0.5, 0, 0.5], ["Te", "6c", 0, 0, 0.2417], ["Te", "18h", 0.156, 0.844, 0.0884]], "relaxed_in": "r²SCAN+rVV10", "starting_structure": "a calculated one, made by putting other elements into a structure from the Materials Project or the Crystallography Open Database and relaxing it with the learned potential PET-OMat"}, "ground_state": {"method": "r²SCAN+rVV10", "program": "dft", "energy_above_hull_meV_per_atom": 37, "magnetic_order": "antiferromagnetic"}, "notes_on_the_results": {"notes": ["By Löwdin's projections, Ga's p orbital along the axis of Vzz holds 0.65 electrons, and the two across it 0.65 each on average. These counts move charge from anions to cations, so they compare only between sites with like neighbours, and to about 0.03 electron. In our tests an imbalance of under 0.2 electron followed the gradient poorly.", "At Zn, Cr, Te1 and Te2, a coarser mesh of k-points may change the gradient by up to a quarter, or by 0.04 × 10²¹ V/m² where it is small.", "Where the asymmetry is near 1, Vzz's sign and axis say little.", "The remaining notes are on the crystal's structure and ground state.", "The ground state's bands, in r²SCAN+rVV10, touch or overlap only slightly, and that functional can close a real gap."]}, "run_times": {"this_property": ["r²SCAN+rVV10 single point with electric field gradients, 2 runs (28 atoms, spin-polarised): 50 s (108 k-points) and 72 s (196 k-points) on 16 vCPUs (AMD EPYC).", "r²SCAN+rVV10 single point (28 atoms, 108 k-points, spin-polarised): 62 s on 16 vCPUs (AMD EPYC).", "Together these used 49 vCPU-minutes."]}}